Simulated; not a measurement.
{"series": "Exchange of hydroxide, oxide or water for HF, to give B(III) with n × fluoride, at a net charge of 0", "what_changes": "the number of ligands, n", "about": "These values are gathered from the members' own records, and the series may have further members that aren't given here. A pair of members is compared in the methods that have both. The methods disagree on it if two put it in opposite orders, each by more than any stated margin, and it's otherwise too close to tell if one is within that margin. Signs are counted likewise. A percentage is null where the mean size is within the margin. Agreement between methods doesn't show that they're right.", "quantities": [{"quantity": "log₁₀ K of exchange, with 12 outer waters", "methods_and_checks": ["Single points in def2-TZVPD and SMD water, with any CCSD(T) in a local approximation (DLPNO) and near its basis limit, on B3LYP-D4's structures and vibrations of the lowest forms that a learned potential proposed, at 25 °C. Any CCSD(T) has ωB97M-V's outer waters. All methods share their arrangements, which scatter by about 6 kJ/mol a solute, so small differences between members may be chance. We found too few measured constants of this sort to check it. As a rough guide, this is the check of our binding constants. Against 553 binding constants that were measured, or follow from measured constants, ωB97M-V's values with 12 outer waters were 2.5 powers of ten off on average (50% of their mean size), with a mean error of +1.8."], "members": [{"member": "n = 1", "note": "[B(OH)₃] + HF ⇌ [BF(OH)₂(H₂O)].", "ωB97M-V": 1.5, "PBE0-D3(BJ)": 0.9, "r²SCAN-D4": 0.7}, {"member": "n = 2", "note": "[BF(OH)₂(H₂O)] + HF ⇌ [BF₂(OH)(H₂O)] + H₂O.", "ωB97M-V": 3.9, "PBE0-D3(BJ)": 3.2, "r²SCAN-D4": 3.1}, {"member": "n = 3", "note": "[BF₂(OH)(H₂O)] + HF ⇌ [BF₃(H₂O)] + H₂O.", "ωB97M-V": 2.8, "PBE0-D3(BJ)": 1.9, "r²SCAN-D4": 1.5, "CCSD(T)": 2.9}], "agreement": {"margin": 0.5, "all methods": {"on_each_member's_sign": {"agree": 3, "disagree": 0}, "on_each_pair's_order": {"agree": 3, "disagree": 0}}, "PBE0-D3(BJ) against ωB97M-V": {"on_each_member's_sign": {"agree": 3, "disagree": 0}, "on_each_pair's_order": {"agree": 3, "disagree": 0}, "mean_difference": -0.733, "mean_absolute_difference_as_percent_of_the_mean_size": 26.8, "mean_absolute_difference_in_changes_between_members_as_percent_of_their_mean_size": 12.5}, "r²SCAN-D4 against ωB97M-V": {"on_each_member's_sign": {"agree": 3, "disagree": 0}, "on_each_pair's_order": {"agree": 3, "disagree": 0}, "mean_difference": -0.967, "mean_absolute_difference_as_percent_of_the_mean_size": 35.4, "mean_absolute_difference_in_changes_between_members_as_percent_of_their_mean_size": 20.8}}}, {"quantity": "log₁₀ K of exchange, with no outer waters", "methods_and_checks": ["Single points in def2-TZVPD and SMD water, with any CCSD(T) in a local approximation (DLPNO) and near its basis limit, on B3LYP-D4's structures and vibrations of the lowest forms that a learned potential proposed, at 25 °C. Each species' form was chosen by ωB97M-V, allowing for outer waters, and so needn't be its lowest without them, or in another method. We found too few measured constants of this sort to check it. As a rough guide, this is the check of our binding constants. Against 553 binding constants that were measured, or follow from measured constants, ωB97M-V's values with no outer waters were 9.3 powers of ten off on average (185% of their mean size), with a mean error of +9.3."], "members": [{"member": "n = 1", "note": "[B(OH)₃] + HF ⇌ [BF(OH)₂] + H₂O.", "ωB97M-V": 2.5, "PBE0-D3(BJ)": 2.3, "r²SCAN-D4": 2.9, "LC-ωPBE-D3(BJ)": 2.3, "CCSD(T)": 2.6}, {"member": "n = 2", "note": "[BF(OH)₂] + HF ⇌ [BF₂(OH)(H₂O)].", "ωB97M-V": 2.2, "PBE0-D3(BJ)": 1.9, "r²SCAN-D4": 2.8, "LC-ωPBE-D3(BJ)": 2.2, "CCSD(T)": 1.5}, {"member": "n = 3", "note": "[BF₂(OH)(H₂O)] + HF ⇌ [BF₃(H₂O)] + H₂O.", "ωB97M-V": 5.3, "PBE0-D3(BJ)": 5.3, "r²SCAN-D4": 5.8, "LC-ωPBE-D3(BJ)": 5.3, "CCSD(T)": 5.5}], "agreement": {"margin": 0.5, "all methods": {"on_each_member's_sign": {"agree": 3, "disagree": 0}, "on_each_pair's_order": {"agree": 2, "disagree": 0, "too_close_to_tell": 1}}, "PBE0-D3(BJ) against ωB97M-V": {"on_each_member's_sign": {"agree": 3, "disagree": 0}, "on_each_pair's_order": {"agree": 2, "disagree": 0, "too_close_to_tell": 1}, "mean_difference": -0.167, "mean_absolute_difference_as_percent_of_the_mean_size": 5.0, "mean_absolute_difference_in_changes_between_members_as_percent_of_their_mean_size": 9.7}, "r²SCAN-D4 against ωB97M-V": {"on_each_member's_sign": {"agree": 3, "disagree": 0}, "on_each_pair's_order": {"agree": 2, "disagree": 0, "too_close_to_tell": 1}, "mean_difference": 0.5, "mean_absolute_difference_as_percent_of_the_mean_size": 15.0, "mean_absolute_difference_in_changes_between_members_as_percent_of_their_mean_size": 6.5}, "LC-ωPBE-D3(BJ) against ωB97M-V": {"on_each_member's_sign": {"agree": 3, "disagree": 0}, "on_each_pair's_order": {"agree": 2, "disagree": 0, "too_close_to_tell": 1}, "mean_difference": -0.0667, "mean_absolute_difference_as_percent_of_the_mean_size": 2.0, "mean_absolute_difference_in_changes_between_members_as_percent_of_their_mean_size": 6.5}, "CCSD(T) against ωB97M-V": {"on_each_member's_sign": {"agree": 3, "disagree": 0}, "on_each_pair's_order": {"agree": 2, "disagree": 0, "too_close_to_tell": 1}, "mean_difference": -0.133, "mean_absolute_difference_as_percent_of_the_mean_size": 10.0, "mean_absolute_difference_in_changes_between_members_as_percent_of_their_mean_size": 29.0}}}, {"quantity": "the product's shortest bond from the centre to that ligand, in Å", "methods_and_checks": ["B3LYP-D4 in C-PCM water, with no outer waters. Each species' form was chosen by ωB97M-V, allowing for outer waters, and so needn't be its lowest without them, or in another method."], "members": [{"member": "n = 1", "note": "In [BF(OH)₂].", "B3LYP-D4": 1.351}, {"member": "n = 2", "note": "In [BF₂(OH)(H₂O)].", "B3LYP-D4": 1.393}, {"member": "n = 3", "note": "In [BF₃(H₂O)].", "B3LYP-D4": 1.381}]}]}